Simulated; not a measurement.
{"formula": "Al2SiO5", "space_group": "Pnma", "property": "point defect", "of": {"defect": "Al on Si's site"}, "method": {"name": "r²SCAN supercell at one k-point, searched from several starting structures in PBEsol, corrected for its size, and set against HSE06's band edges", "program": "VASP 6.6.1, with our DFT code for the band edges and the permittivity, and pydefect 0.10.1 for the correction"}, "notes": ["Charges from +1 to −1 were calculated, in a supercell of 64 atoms whose images lie 9.5 Å apart. There, at one mean-value k-point, away from Γ, VASP relaxed eleven defect structures with PBEsol, and then, with r²SCAN, the best at each charge that the defect held. A relaxation stops, often at its first step in the second functional, once it is predicted to gain under 4 meV more in the first or 8 meV in the second, and that gain is counted. One that runs out of steps may have up to 50 meV left. The size correction (after Kumagai and Oba) uses a static permittivity of 6.5 to 7.5 by axis.", "The remaining notes are on the crystal's structure and ground state.", "The gap in r²SCAN is typically 20 to 30% too narrow, by our tests."], "caution": "Some of these results are doubtful; see the notes after them.", "values": {"host_band_gap_eV": 7.07, "stable_charges": [0, -1], "transition_levels": [{"charges": "0/-1", "above_valence_band_eV": 1.63, "below_conduction_band_eV": 5.44}], "formation_energy_with_fermi_level_at_valence_band_top_eV": {"+1": 2.34, "0": 2.14, "-1": 3.77}, "formation_energy_with_fermi_level_in_mid_gap_eV": 0.23, "growth_for_these_energies": {"favours_the_defect": "most", "chemical_potentials_from_elements_at_0_K_eV": {"Al": -6.62, "Si": -6.88}, "in_equilibrium_with": ["O₂ gas at 1000 K and 1 bar", "solid Al₂O₃ from the Materials Project"]}, "opposite_growth": {"chemical_potentials_from_elements_at_0_K_eV": {"Al": -1.48, "Si": 0.0}, "in_equilibrium_with": ["elemental Si", "solid SiO₂ from the Materials Project"], "adds_to_formation_energy_eV": 1.73}, "unpaired_electrons": {"0": 1, "-1": 0}, "capture_of_a_carrier": {"charge_before": 0, "captures": "electron", "zero_phonon_line_eV": 5.44, "relaxation_energy_eV": 1.22, "mean_phonon_energy_meV": 77, "huang_rhys_factor": 15.8, "classical_barrier_to_nonradiative_capture_eV": 3.64, "emission_peak_if_radiative_eV": 4.22, "emission_width_at_300_K_eV": 0.76}}, "structure": {"cell": {"a": 7.68, "b": 5.767, "c": 7.499}, "sites": [["Al", "4a", 0, 0, 0], ["Al", "4c", 0.1549, 0.25, 0.3575], ["Si", "4c", 0.3403, 0.25, 0.8464], ["O", "4c", 0.0017, 0.25, 0.5231], ["O", "4c", 0.0665, 0.25, 0.1431], ["O", "4c", 0.4091, 0.25, 0.6399], ["O", "8d", 0.2227, 0.0143, 0.8742]], "relaxed_in": "r²SCAN", "starting_structure": "a measured one from the Crystallography Open Database"}, "ground_state": {"method": "r²SCAN", "program": "our DFT code", "energy_above_hull_meV_per_atom": 0, "magnetic_order": "none"}, "notes_on_the_results": {"notes": ["Aligned by the mean electrostatic potential, HSE06's valence-band top lies 0.90 eV below r²SCAN's, and its conduction-band bottom 0.20 eV above r²SCAN's, whose gap is 5.97 eV with the supercell's settings. Unless it is said below, a deep level stays put while those edges move, so its depth changes by that edge's shift.", "No positive state was found to be stable in the gap (though the crossing (+1/0) lies only 0.20 eV inside the valence band).", "At a charge of −1, it has 4 O at 1.68 to 1.75 Å, where Si had 4 O at 1.58 to 1.65 Å. At a charge of 0, with one unpaired electron and 68% of the atoms' spin on one O, it has 4 O at 1.71 to 1.79 Å, where Si had 4 O at 1.58 to 1.65 Å.", "At a charge of 0 the defect can capture an electron from the conduction-band bottom, which frees 5.44 eV. The atoms then move, by 1.5 amu^½ Å in mass-weighted distance, and give 1.22 eV to phonons, so the emission peaks at 4.22 eV. Of that relaxation, 0.46 eV is the correction for the cell's size, mostly for the ions' polarisation beyond it. The motion and its forces are only those within the cell. By the forces that set off that motion, the phonons' mean energy is 77 meV, and so the Huang–Rhys factor is 16. That makes the band 0.72 eV wide at half its height in the cold, and 0.76 eV at 300 K. The two states' parabolas cross 3.6 eV up, which is the classical barrier to capture without light. Any error in HSE06's gap passes into these energies. Stiff modes rule the phonons' mean energy, so the Huang–Rhys factor is a lower bound. In our tests in GaN, this method's emission peaks were 0.15 to 0.9 eV too low.", "O₂ is taken as no richer than at 1000 K and 1 bar, and all else is at 0 K. With the Fermi level less than 3.30 eV below the conduction-band bottom its energy is below zero, so it would form until it had pushed the Fermi level back.", "At a charge of +1, where it isn't stable, the last carriers may be the band's own, which only so small a cell holds near the defect. Only the nearest neighbours are listed, so longer bonds may be left out. HSE06 often makes so wide a gap too narrow, by a few tenths of an eV or, in the widest, by over 2 eV, so levels may lie further from one edge or both than is given, and one just inside the true gap may be missed. The edges' error also passes into the formation energies of charged states, and of those with a shallow or localised carrier.", "Another form of this crystal is 5 meV per atom lower, so this one may be unstable to a distortion that this supercell can't hold."], "on_the_method": {"known_error": "This sort of defect wasn't checked systematically, but donors' levels deeper than 0.1 eV were 0.4 eV from measured ones on average, and anion vacancies' 0.6 eV; formation energies were 0.5 eV off for Schottky and Frenkel pairs, nearly all in halides, and a like calculation of neutral oxygen vacancies was 0.8 eV off."}}, "run_times": {"this_property": ["Our DFT code, r²SCAN single point (32 atoms, 36 k-points): 11 s on 4 vCPUs (AMD EPYC).", "Our DFT code, HSE06 single point with band energies (32 atoms, 16 k-points, bands at 2 k-points): 62 s on 16 vCPUs (AMD EPYC).", "Our DFT code, r²SCAN single point with band energies (32 atoms, 54 k-points, bands at 4 k-points): 15 s on 4 vCPUs (AMD EPYC).", "Our DFT code, r²SCAN DFPT Γ-point phonons, permittivity and Born charges with their ground state (32 atoms, 36 k-points, further k-points of its own for the field's response): 47 s on 16 vCPUs (AMD EPYC).", "pydefect, finite-size charge corrections, 13 runs: 1 to 2 s each on 4 vCPUs (Intel Xeon), summing to 24 s.", "Its runs, timed or not, include those on the perfect crystal, and any on an element, but not those behind its hull of competing phases."]}}